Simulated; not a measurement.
{"formula": "Mg6AlSn", "space_group": "Amm2", "property": "electric field gradients and quadrupole couplings", "method": {"name": "r²SCAN", "program": "dft", "known_error": "In our tests on 74 crystals, 83 quadrupole couplings of various elements lay typically 10% from the measured ones, and within 25% four times in five, though small ones can be far off."}, "notes": ["The gradients are for atoms at rest. Vzz is the tensor's principal value of largest size. A coupling is the size of eQVzz/h, for the isotope's tabulated quadrupole moment Q (Stone, IAEA, INDC(NDS)-0833, 2021). A site's number counts its element's sites in the structure's order.", "Spin–orbit coupling is left out, which can move the gradients at and beside Sn. In our tests it moved some heavy elements' by next to nothing, and Bi's in Bi₂Se₃ by over half."], "caution": "Some of these results are doubtful; see the notes after them.", "values": {"sites": {"Mg1": {"Vzz_1e21_V_per_m2": -0.18, "asymmetry": 0.77, "isotope": "25Mg", "quadrupole_coupling_size_MHz": 0.851, "highest_NQR_line_MHz": 0.234}, "Mg2": {"Vzz_1e21_V_per_m2": -0.47, "asymmetry": 0.73, "isotope": "25Mg", "quadrupole_coupling_size_MHz": 2.26, "highest_NQR_line_MHz": 0.626}, "Mg3": {"Vzz_1e21_V_per_m2": -0.41, "asymmetry": 0.36, "isotope": "25Mg", "quadrupole_coupling_size_MHz": 1.99, "highest_NQR_line_MHz": 0.583}, "Mg4": {"Vzz_1e21_V_per_m2": 0.31, "asymmetry": 0.03, "isotope": "25Mg", "quadrupole_coupling_size_MHz": 1.5, "highest_NQR_line_MHz": 0.449}, "Al": {"Vzz_1e21_V_per_m2": 1.56, "asymmetry": 0.08, "Vzz_axis": "along b (towards a neighbouring Sn)", "isotope": "27Al", "quadrupole_coupling_size_MHz": 5.53, "highest_NQR_line_MHz": 1.66}, "Sn": {"Vzz_1e21_V_per_m2": 3.44, "asymmetry": 0.82}}}, "structure": {"cell": {"a": 5.067, "b": 6.362, "c": 10.747}, "sites": [["Mg", "2a", 0, 0, 0], ["Mg", "2a", 0, 0, 0.4971], ["Mg", "4d", 0, 0.2421, 0.2464], ["Mg", "4e", 0.5, 0.2497, 0.9162], ["Al", "2b", 0.5, 0, 0.165], ["Sn", "2b", 0.5, 0, 0.6666]], "relaxed_in": "r²SCAN", "starting_structure": "a calculated one from the Alexandria database"}, "ground_state": {"method": "r²SCAN", "program": "dft", "energy_above_hull_meV_per_atom": 91, "magnetic_order": "none"}, "notes_on_the_results": {"notes": ["By Löwdin's projections, Al's p orbital along the axis of Vzz holds 0.78 electrons, and the two across it 1.20 each on average. These counts move charge from anions to cations, so they compare only between sites with like neighbours, and to about 0.03 electron. In our tests such counts followed large changes of a gradient, but not always those of about 10%.", "At Mg1, Mg2, Mg3, Mg4 and Sn, a coarser mesh of k-points may change the gradient by up to a quarter, or by 0.04 × 10²¹ V/m² where it is small.", "Where the asymmetry is near 1, Vzz's sign and axis say little.", "The remaining notes are on the crystal's structure and ground state.", "Another structure of this formula, one from Alexandria in space group P4/mmm, lies 54 meV per atom below the crystal."]}, "run_times": {"this_property": ["r²SCAN single point with electric field gradients, 2 runs (8 atoms): 10 s (1,100 k-points) and 21 s (2,400 k-points) on 16 vCPUs (AMD EPYC).", "r²SCAN single point (8 atoms, 480 k-points): 49 s on 4 vCPUs (Intel Xeon).", "Together these used 12 vCPU-minutes."]}}